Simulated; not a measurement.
{"formula": "Sr2Ir5Ga4", "space_group": "Fmmm", "property": "plasma frequency and Fermi velocity", "method": {"name": "r²SCAN", "program": "The DFT code and BoltzTraP2 26.3.1", "known_error": "In our tests on 28 metals, its plasma frequencies missed the measured ones by 13% in the median and were mostly too high, most of all in the magnets Fe and FeSn, at 1.7 and 2.6 times the measured."}, "notes": ["BoltzTraP2 interpolated the bands from 9371 irreducible k-points. The sums over the Fermi surface are at 300 K, without spin–orbit coupling. The plasma frequency is Drude's, unscreened. All electrons are taken to have one mean free path λ, which isn't calculated. Correlations that make electrons heavier are left out."], "structure": {"cell": {"a": 5.757, "b": 9.881, "c": 14.675}, "sites": [["Sr", "8i", 0, 0, 0.3729], ["Ir", "4a", 0, 0, 0], ["Ir", "8e", 0.25, 0.25, 0], ["Ir", "8f", 0.25, 0.25, 0.25], ["Ga", "16m", 0, 0.1594, 0.1302]], "relaxed_in": "r²SCAN", "starting_structure": "a calculated one from the Alexandria database"}, "values": {"plasma_frequency_eV": 3.36, "rms_fermi_velocity_1e5_m_per_s": 3.79, "resistivity_times_mean_free_path_1e-16_ohm_m2": 19.7, "lowest_plasma_frequency_eV": 2.09, "highest_plasma_frequency_eV": 4.77, "resistivity_times_mean_free_path_along_best_axis_1e-16_ohm_m2": 11.1, "resistivity_times_mean_free_path_along_worst_axis_1e-16_ohm_m2": 35.5}, "ground_state": {"method": "r²SCAN", "program": "dft", "energy_above_hull_meV_per_atom": 62, "magnetic_order": "none"}, "notes_on_the_results": {"notes": ["The plasma frequency is 4.77 eV along c, 2.60 along a and 2.09 along b, with a root mean square of 3.36. On their own k-mesh, these sums have 0.57 states per eV and atom at the Fermi level.", "The resistivity times λ is 11.1 × 10⁻¹⁶ Ω m² along c, 29.5 along a and 35.5 along b, with a harmonic mean of 19.7."]}, "run_times": {"this_property": ["r²SCAN single point with band energies, 19 runs (11 atoms, 245 k-points): from 9 s (bands at 77 k-points) to 54 s (bands at 1,339 k-points) on 16 vCPUs (AMD EPYC), summing to 11 min.", "BoltzTraP2, band interpolation and Boltzmann transport, 4 runs (11 atoms, 7 bands): from 4 s (77 irreducible k-points) to 12 s (1,197 irreducible k-points) on 4 vCPUs (AMD EPYC), summing to 25 s.", "BoltzTraP2, band interpolation and Boltzmann transport, 2 runs (11 atoms, 7 bands): 54 s (3,348 irreducible k-points) and 6.8 min (9,371 irreducible k-points) on 32 vCPUs (AMD EPYC).", "Together these used 7.1 vCPU-hours."]}}